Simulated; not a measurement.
{"formula": "CaMgCu", "space_group": "P-62m", "property": "optical response and colour of a metal", "method": {"name": "r²SCAN", "program": "dft", "known_error": "In our tests on 21 metals, its reflectance near 633 nm missed the measured one by 4 percentage points in the median, but by 19 to 28 in copper, TiN and AuAl₂, and in an earlier test by 38 in VN."}, "notes": ["The spectrum is that of independent particles, without local fields or spin–orbit coupling. The free electrons' damping isn't calculated, but taken as 0.1 eV. The transitions between bands are smeared by 0.1 eV, and their lifetimes, which would smooth peaks and dips, are left out.", "A reflectance is a flat surface's at normal incidence, and the colour is that of its mirror reflection in daylight. They and ε are means over polarisations. The film is free-standing and has that mean ε, and the sunlight is AM1.5G. The sphere is far smaller than the wavelength, and a value for a range is a mean over photon energy. The dip is the lowest clear local minimum from 390 to 750 nm, and its place is only rough.", "r²SCAN puts the filled d bands of Cu too high, so any transitions from them begin too low, in a true metal by some tenths of an eV.", "The lowest plasmon is taken as the first energy at which ε₁ rises through zero with an ε₂ under 2, or under 5 if that zero is sharp. The strongest peak of energy loss can lie far higher. Over 8 eV ε₁ often grazes zero, so the plasmon can be many eV wide, and another zero could have counted. Its energy hasn't been tested against measurement."], "structure": {"cell": {"a": 7.489, "c": 4.198}, "sites": [["Ca", "3f", 0.4116, 0, 0], ["Mg", "3g", 0.758, 0, 0.5], ["Cu", "1a", 0, 0, 0], ["Cu", "2d", "1/3", "2/3", 0.5]], "relaxed_in": "r²SCAN", "starting_structure": "a calculated one from the Alexandria database"}, "values": {"unscreened_plasma_energy_of_free_electrons_eV": 4.73, "least_unscreened_plasma_energy_over_polarisations_eV": 4.54, "polarisation_of_plasmon_and_onset": "along c", "lowest_plasmon_eV": 10.55, "interband_onset_eV": null, "reflectance_percent": {"450 nm": 61, "550 nm": 73, "633 nm": 80, "650 nm": 81}, "permittivity_at_633_nm": {"ε1": -13, "ε2": 6.6}, "dip_in_reflectance": {"wavelength_nm": 400, "reflectance_percent": 54}, "interband_ε2": {"0.5 eV": 86, "0.75 eV": 41, "1 eV": 31, "1.25 eV": 23, "1.5 eV": 12, "2 eV": 6.1, "3 eV": 5.2, "5 eV": 2.4}, "plasmonic_quality_−ε1/ε2_at_633_nm": 2.0, "colour_CIELAB": {"L*": 89, "a*": 0, "b*": 9, "C*": 9}, "sunlight_absorbed_by_an_opaque_piece_percent": 22, "daylight_through_a_10_nm_film_percent": 45, "width_of_hyperbolic_range_eV": 0.0, "absorption_of_a_small_sphere_in_water_um2_per_um3": {"400 to 700 nm": 33, "700 to 1350 nm": 2.9}, "mean_interband_ε2_from_800_to_2500_nm": 34}, "ground_state": {"method": "r²SCAN", "program": "dft", "energy_above_hull_meV_per_atom": 28, "magnetic_order": "none"}, "notes_on_the_results": {"notes": ["The free electrons' plasma energy is 4.73 eV (4.5 across c and 5.1 along c). The plasmon is given for light polarised along c, where the crystal conducts best. With the transitions between bands, the lowest plasmon lies at 10.55 eV, where that polarisation's ε₁ rises through zero and ε₂, with the free electrons' part, is 0.40.", "Up to 8 eV, the mean ε₂ of the transitions between bands has a local peak of 2.7 at 5.3 eV. For light polarised along c, the ε₂ of the transitions between bands is already over 1 at 0.3 eV, the lowest energy that is looked at, so no onset is given. A clear window, in which it stays under 1 just above the plasmon, is looked for only where the plasmon lies under 5 eV.", "At 633 nm, depending on the polarisation, it reflects 81% across c and 77% along c, a contrast of 4 points.", "Between 0.5 and 5 eV, a small sphere of it in water absorbs with its most prominent peak at 4.20 eV, where its cross-section for each volume is 193 μm² per μm³ and ε is −3.0 + 2.1i. The sphere's plasmon needs ε₁ near −3.5 and a small ε₂.", "The remaining notes are on the crystal's structure and ground state.", "Another structure of this formula, one from Alexandria in space group Pnma, lies 10 meV per atom below the crystal."]}, "run_times": {"this_property": ["r²SCAN single point with independent-particle optics (9 atoms, 396 k-points, 135 bands, k·p interpolation between the k-points): 74 s on 4 vCPUs (AMD EPYC)."]}}